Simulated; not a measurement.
{"formula": "IrPd3Pt4", "space_group": "I4/mmm", "property": "Mössbauer parameters", "of": {"nucleus": "193Ir"}, "method": {"name": "r²SCAN", "program": "dft", "known_error": "These runs use's own PAW data, which differ from the ground state's."}, "notes": ["Spin–orbit coupling is left out, which can move the gradients at and beside Ir and Pt. In our tests it moved some heavy elements' by next to nothing, and Bi's in Bi₂Se₃ by over half."], "values": {"sites": {"Ir": {"isomer_shift_mm_per_s": -0.41, "quadrupole_splitting_mm_per_s": -0.23, "Vzz_1e21_V_per_m2": -1.48, "asymmetry": 0, "Vzz_axis": "along c"}}}, "structure": {"cell": {"a": 3.897, "c": 15.765}, "sites": [["Ir", "2a", 0, 0, 0], ["Pd", "2b", 0, 0, 0.5], ["Pd", "4e", 0, 0, 0.2483], ["Pt", "8g", 0, 0.5, 0.1228]], "relaxed_in": "r²SCAN", "starting_structure": "a calculated one from the Alexandria database"}, "ground_state": {"method": "r²SCAN", "program": "dft", "energy_above_hull_meV_per_atom": 46, "magnetic_order": "none"}, "notes_on_the_results": {"notes": ["The parameters are for atoms at rest. Velocities are for the γ ray of 73 keV. The splitting has the sign of eQVzz, for the ground level's tabulated quadrupole moment Q of +751 mb (Stone, IAEA, INDC(NDS)-0833, 2021).", "At Ir, a coarser mesh of k-points changes the quadrupole splitting by 0.02 mm/s.", "By Löwdin's projections in the DFT code, Ir's d orbitals hold 7.88 electrons, and dxy + dx²−y² − (dxz + dyz)/2 − dz² is +0.05, with z along the axis of Vzz. These counts move charge from anions to cations, so they compare only between sites with like neighbours, and to about 0.03 electron. A positive imbalance makes Vzz more positive, but uneven p orbitals, which aren't counted, often outweigh it.", "The isomer shift is against Ir metal, from the density at the nucleus by a straight line that is fitted to the measured shifts of 7 sites. So few sites make the known error itself unsure, and five of them are complex ions, which we calculated in salts of our own choice."]}, "run_times": {"this_property": ["r²SCAN single point with electric field gradients (8 atoms, 3,456 k-points): 45 s on 4 vCPUs (Intel Xeon).", "r²SCAN single point with electric field gradients on a coarser k-mesh as a check (8 atoms, 1,600 k-points): 47 s on 4 vCPUs (Intel Xeon).", "r²SCAN single point (8 atoms, 800 k-points): 24 s on 4 vCPUs (AMD EPYC).", "Together these used 7.7 vCPU-minutes."]}}